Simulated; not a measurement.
{"formula": "Ca2Al2SiO7", "space_group": "P-42_1m", "property": "relaxed structure and formation energy", "method": {"name": "r²SCAN", "program": "dft", "known_error": "On oxides and halides in our tests, it missed measured formation enthalpies by 0.07 eV per atom and volumes by 1% on average. Its competing phases and elements may have used any of our builds. Put on one zero, their energies agreed within 0.13 meV per atom in nine of ten, but about one magnetic run in fifty ended in another state."}, "notes": ["A learned potential took the relaxation's first steps, and DFT finished it. No distortion of lower symmetry was looked for, except any that an order of spins or orbitals brings, so the crystal may be unstable against one.", "The hull is built from a list of measured and predicted phases of these elements, in the same method. Most of those were relaxed by a learned potential and then loosely by DFT, which in a few left the potential's cell as it was.", "A label such as O1 counts that element's sites, in the structure's order.", "The formation energy is relative to fcc Ca, fcc Al, diamond Si and O₂ molecules.", "A real form can lie above another if it is made at high pressure or temperature. DFT can also misrank two forms, as r²SCAN puts rutile above anatase, and hcp Co above bcc.", "The gap in r²SCAN is typically 20 to 30% too narrow, by our tests."], "structure": {"cell": {"a": 7.605, "c": 5.121}, "sites": [["Ca", "4e", 0.1555, 0.6555, 0.4847], ["Al", "4e", 0.3556, 0.8556, 0.0262], ["Si", "2a", 0, 0, 0], ["O", "2c", 0, 0.5, 0.822], ["O", "4e", 0.3549, 0.8549, 0.6915], ["O", "8f", 0.0932, 0.151, 0.8213]], "relaxed_in": "r²SCAN", "before_relaxation": {"source": "a calculated one from the Alexandria database", "space_group": "P-42_1m", "cell": {"a": 7.676, "c": 5.187}, "sites": [["Ca", "4e", 0.1555, 0.6555, 0.4842], ["Al", "4e", 0.3558, 0.8558, 0.0247], ["Si", "2a", 0, 0, 0], ["O", "2c", 0, 0.5, 0.8223], ["O", "4e", 0.3546, 0.8546, 0.6909], ["O", "8f", 0.0938, 0.1511, 0.8223]]}}, "values": {"formation_energy_eV_per_atom": -3.299, "energy_above_hull_meV_per_atom": 23, "cohesive_energy_eV_per_atom": 6.29, "band_gap_eV": 5.08, "gap_is_direct": false, "least_direct_gap_eV": 5.33, "density_g_per_cm3": 3.07, "volume_Å3_per_atom": 12.34, "magnetic_order": "none", "dimensions_of_bonding": 3, "is_polar": false, "nearest_neighbours_Å": {"Si–O": 1.63, "Al–O": 1.71, "Ca–O": 2.39}, "neighbours": {"Ca": "8 O (6 at 2.39 to 2.47 and 2 at 2.95 Å)", "Al": "4 O (1 at 1.71, 1 at 1.74 and 2 at 1.78 Å) [AlO₄ tetrahedron, angles 101 to 117°]", "Si": "4 O at 1.63 Å [SiO₄ tetrahedron]", "O1": "2 Al at 1.74 Å (127° apart) and 2 Ca at 2.40 Å", "O2": "1 Al at 1.71 Å and 3 Ca (1 at 2.39 and 2 at 2.46 Å)", "O3": "1 Si at 1.63 Å, 1 Al at 1.78 Å (Si–O–Al 118°) and 2 Ca at 2.47 and 2.95 Å"}, "shortest_distances_of_other_pairs_Å": {"Al–Si": 2.92, "Al–Al": 3.11, "Ca–Al": 3.19, "Ca–Ca": 3.34, "Ca–Si": 3.8}, "lowest_mixture_of_other_formulas": [{"formula": "CaAl2O4", "space_group": "P2_1/m", "share_of_atoms": 0.438, "formation_energy_eV_per_atom": -3.327, "structure_is_from": "the Materials Project"}, {"formula": "Ca3Al2Si3O12", "space_group": "Ia-3d", "share_of_atoms": 0.417, "formation_energy_eV_per_atom": -3.313, "structure_is_from": "the Materials Project"}, {"formula": "Ca2SiO4", "space_group": "Pnma", "share_of_atoms": 0.146, "formation_energy_eV_per_atom": -3.327, "structure_is_from": "the Materials Project"}], "energy_above_that_mixture_meV_per_atom": 22}, "measured": ["Measured: density 3.039 g/cm³ (298 K).", "Measured: density 3.04 g/cm³ (gehlenite, from specific gravity).", "Measured: density 3.04 g/cm³.", "Measured: formation enthalpy -4007.6 kJ/mol (gehlenite, single crystal, Al/Si disordered).", "Measured: formation enthalpy -957.1 kcal/mol, or -3.459 eV/atom (gehlenite, 298 K).", "Measured: formation enthalpy -3985 kJ/mol (gehlenite, 298.15 K).", "Measured: optical gap 5.74 eV (tetragonal, powder, host absorption edge, undoped, diffuse reflectance).", "Measured: volume 12.57 Å³/atom (diffraction)."], "notes_on_the_results": {"notes": ["Through its 8 O, Ca shares a face with 1 Ca, edges with 4 Ca and 3 Al, and corners with 3 Al and 4 Si. Through its 4 O, Al shares edges with 3 Ca, and corners with 3 Ca, 1 Al (Al–O–Al 127°) and 2 Si. Through its 4 O, Si shares corners with 8 Ca and 4 Al.", "The crystal lies 23 meV per atom above another structure of this formula, one from the Materials Project in space group P2_1. That structure has a formation energy of −3.322 eV per atom and 12.4 Å³ per atom, and is listed with 24 atoms in its primitive cell. On its own mesh of k-points, that structure's gap is 5.1 eV in r²SCAN.", "The relaxed crystal is itself among the listed phases, one from the Materials Project, and the Materials Project or the COD lists a sample in its space group.", "No moments survive from a start with parallel spins.", "The band gap is indirect, from Z to Γ. The least direct gap lies at Γ."]}, "run_times": {"relaxation_and_ground_state": ["The learned potential PET-MAD, first guess at the structure, which DFT may not use (24 atoms): 13 s on 4 vCPUs (AMD EPYC).", "r²SCAN single point, 2 runs (24 atoms): 23 s (45 k-points, spin-polarised) and 25 s (128 k-points) on 4 vCPUs (AMD EPYC).", "r²SCAN relaxation (24 atoms, 45 k-points, 5 steps): 11 s on 16 vCPUs (AMD EPYC).", "r²SCAN single point with band energies (24 atoms, 45 k-points, bands at 43 k-points): 12 s on 16 vCPUs (AMD EPYC).", "r²SCAN single point with band energies (24 atoms, 45 k-points, bands at 13 k-points): 18 s on 4 vCPUs (AMD EPYC).", "Together these used 11 vCPU-minutes."]}}